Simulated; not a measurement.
{"formula": "Na2AgAs", "space_group": "Cmcm", "property": "relaxed structure and formation energy", "method": {"name": "r²SCAN", "program": "dft", "known_error": "On compounds other than oxides and halides in our tests, it missed measured formation enthalpies by 0.06 eV per atom and volumes by 1.6% on average. Its competing phases and elements may have used any of our builds. Put on one zero, their energies agreed within 0.13 meV per atom in nine of ten, but about one magnetic run in fifty ended in another state."}, "notes": ["The hull is built from a list of measured and predicted phases of these elements, in the same method. Most of those were relaxed by a learned potential and then loosely by DFT, which in a few left the potential's cell as it was.", "In our tests the cohesive energies of 22 transition metals missed by 0.4 eV per atom on average, and a compound carries its elements' errors in proportion.", "The formation energy is relative to bcc Na, fcc Ag and black As (not its usual form).", "Our list of phases has no other structure of this formula, so none was compared."], "values": {"formation_energy_eV_per_atom": -0.473, "energy_above_hull_meV_per_atom": 0, "cohesive_energy_eV_per_atom": 2.45, "band_gap_eV": 1.03, "gap_is_direct": true, "least_direct_gap_eV": 1.03, "density_g_per_cm3": 4.18, "volume_Å3_per_atom": 22.7, "magnetic_order": "none", "dimensions_of_bonding": 3, "is_polar": false, "nearest_neighbours_Å": {"Ag–As": 2.54, "Na–As": 3.03}, "neighbours": {"Na": "4 As (1 at 3.03, 1 at 3.07 and 2 at 3.24 Å) and 1 Na at 3.10 Å [NaAs₄, with angles of 84, 113, 120 and 141°]", "Ag": "2 As at 2.54 Å (180° apart) and 2 Ag at 2.80 Å", "As": "2 Ag at 2.54 Å (67° apart) and 8 Na (2 at 3.03, 2 at 3.07 and 4 at 3.24 Å)"}, "shortest_distances_of_other_pairs_Å": {"Na–Ag": 3.34}, "lowest_mixture_of_other_formulas": [{"formula": "Na5AgAs2", "space_group": "P6_3/mmc", "share_of_atoms": 0.5, "formation_energy_eV_per_atom": -0.485, "structure_is_from": "Alexandria"}, {"formula": "Na3Ag3As2", "space_group": "R-3m", "share_of_atoms": 0.5, "formation_energy_eV_per_atom": -0.349, "structure_is_by_analogy": true}], "energy_above_that_mixture_meV_per_atom": -57}, "measured": ["Measured at an unlisted temperature, in space group C222_1: a = 7.360 Å, b = 8.790 Å and c = 5.590 Å (Zeitschrift für Naturforschung B 33, 711, 1978; COD 7209310). The relaxed volume is 0.4% larger. The relaxed crystal is more symmetric than the measured one: its cell's shape differs by strains of up to 0.3%, and its atoms are displaced by up to 0.16 Å.", "Measured on Na2AgAs (C2221): volume 22.60 Å³/atom (diffraction)."], "structure": {"cell": {"a": 8.776, "b": 7.395, "c": 5.595}, "sites": [["Na", "8g", 0.1765, 0.355, 0.25], ["Ag", "4a", 0, 0, 0], ["As", "4c", 0, 0.7135, 0.25]], "relaxed_in": "r²SCAN", "before_relaxation": {"source": "a measured one from the Crystallography Open Database", "space_group": "C222_1", "cell": {"a": 7.36, "b": 8.79, "c": 5.59}, "sites": [["Na", "8c", 0.14, 0.177, 0.472], ["Ag", "4b", 0, 0.5052, 0.25], ["As", "4a", 0.2158, 0, 0]]}}, "notes_on_the_results": {"notes": ["DFT reaches this structure both by itself and after a learned potential has taken the relaxation's first steps. No distortion of lower symmetry was looked for, except any that an order of spins or orbitals brings, so the crystal may be unstable against one.", "The crystal's relaxation began in space group C222_1 with 8 atoms in the primitive cell, and ended within 0.03 Å of the higher symmetry of space group Cmcm.", "Through its 4 As, Na shares a face with 1 Na, edges with 6 Na, and corners with 13 Na (Na–As–Na 80 to 162°). That count leaves out Ag.", "The relaxed crystal is itself among the listed phases, one from the Materials Project, and the Materials Project or the COD lists a sample in its space group.", "No moments survive from a start with parallel spins.", "The band gap is direct, at the zone-boundary point k = (1, 0, 0). The conduction bands are as low at Γ, to within 0.01 eV. Here k is in the reciprocal axes of the conventional cell.", "At its size, the gap in r²SCAN is typically 20 to 40% too narrow, by our tests, and can be under half the real one."]}, "run_times": {"relaxation_and_ground_state": ["r²SCAN single point, 2 runs (8 atoms, 48 k-points, spin-polarised): 10 to 12 s each on 4 vCPUs (AMD EPYC).", "r²SCAN relaxation, 2 runs (8 atoms): 9 s (36 k-points, 4 steps) and 16 s (48 k-points, 6 steps) on 4 vCPUs (AMD EPYC).", "r²SCAN relaxation (8 atoms, 200 k-points, 5 steps): 12 s on 16 vCPUs (AMD EPYC).", "r²SCAN single point with band energies, 5 runs (8 atoms, 48 k-points): from 9 s (bands at 6 k-points) to 13 s (bands at 71 k-points) on 4 vCPUs (AMD EPYC), summing to 53 s.", "Together these used 9.9 vCPU-minutes."]}}